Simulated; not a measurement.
{"formula": "In2Se3", "space_group": "Imm2", "property": "point defect", "of": {"defect": "Cr on In's site"}, "method": {"name": "r²SCAN+rVV10 supercell at one k-point, searched from several starting structures in PBEsol, corrected for its size, and set against HSE06's band edges", "program": "VASP 6.6.1, with our DFT code for the band edges and the permittivity, and pydefect 0.10.1 for the correction", "known_error": "Twenty-nine levels of Ti to Cu, nearly all in tetrahedral semiconductors, were 0.2 eV from measured ones on average, but both in gaps of over 3.5 eV were 0.8 too high; formation energies were 0.5 eV off for Schottky and Frenkel pairs, nearly all in halides, and a like calculation of neutral oxygen vacancies was 0.8 eV off."}, "notes": ["Charges from +3 to −3 were calculated, in a supercell of 50 atoms whose images lie 12.3 Å apart. There, at one mean-value k-point, away from Γ, VASP relaxed 40 defect structures with PBEsol, and then, with r²SCAN+rVV10, the best at each charge that the defect held. A relaxation stops, often at its first step in the second functional, once it is predicted to gain under 4 meV more in the first or 8 meV in the second, and that gain is counted. One that runs out of steps may have up to 50 meV left. The size correction (after Kumagai and Oba) uses a static permittivity of 9.5 to 16.2 by axis.", "Where Cr has a partly filled d or f shell, its levels are less sure, since r²SCAN misplaces such a shell."], "caution": "Some of these results are doubtful; see the notes after them.", "structure": {"cell": {"a": 4.084, "b": 12.31, "c": 5.777}, "sites": [["In", "4d", 0, 0.1584, 0], ["Se", "2a", 0, 0, 0.2767], ["Se", "4d", 0, 0.3473, 0.2102]], "relaxed_in": "r²SCAN+rVV10", "starting_structure": "a guess, made by putting other elements into another crystal's structure, and relaxing or resizing it with learned potentials"}, "values": {"host_band_gap_eV": 1.13, "stable_charges": [1, 0, -1], "transition_levels": [{"charges": "+1/0", "above_valence_band_eV": 0.15, "below_conduction_band_eV": 0.98}, {"charges": "0/-1", "above_valence_band_eV": 0.79, "below_conduction_band_eV": 0.34}], "formation_energy_with_fermi_level_at_valence_band_top_eV": {"+1": 1.3, "0": 1.45, "-1": 2.24, "-2": 4.08}, "formation_energy_with_fermi_level_in_mid_gap_eV": 1.45, "growth_for_these_energies": {"favours_the_defect": "most", "chemical_potentials_from_elements_at_0_K_eV": {"Cr": -1.24, "In": -0.8}, "in_equilibrium_with": ["solid Cr₂Se₃ from the Materials Project"]}, "unpaired_electrons": {"+1": 2, "0": 3, "-1": 4}, "capture_of_a_carrier": {"charge_before": -1, "captures": "hole", "zero_phonon_line_eV": 0.79, "relaxation_energy_eV": 0.2, "mean_phonon_energy_meV": 22, "huang_rhys_factor": 9.0, "classical_barrier_to_nonradiative_capture_eV": 0.46, "emission_peak_if_radiative_eV": 0.6, "emission_width_at_300_K_eV": 0.24}}, "ground_state": {"method": "r²SCAN+rVV10", "program": "our DFT code", "energy_above_hull_meV_per_atom": 14, "magnetic_order": "none"}, "notes_on_the_results": {"notes": ["Aligned by the mean electrostatic potential, HSE06's valence-band top lies 0.32 eV below r²SCAN+rVV10's, and its conduction-band bottom 0.19 eV above r²SCAN+rVV10's, whose gap is 0.62 eV with the supercell's settings. Unless it is said below, a deep level stays put while those edges move, so its depth changes by that edge's shift.", "At a charge of +1, with two unpaired electrons and 78% of the atoms' spin on one Cr, it has 4 Se at 2.26 to 2.38 Å, where In had 4 Se at 2.52 to 2.64 Å. At a charge of 0, with three unpaired electrons and 86% of the atoms' spin on one Cr, it has 4 Se at 2.31 to 2.47 Å, where In had 4 Se at 2.52 to 2.64 Å. At a charge of −1, with four unpaired electrons and 90% of the atoms' spin on one Cr, it has 4 Se at 2.37 to 2.58 Å, where In had 4 Se at 2.52 to 2.64 Å.", "At a charge of −1 the defect can capture a hole from the valence-band top, which frees 0.79 eV. The atoms then move, by 4.7 amu^½ Å in mass-weighted distance, and give 0.20 eV to phonons, so the emission peaks at 0.60 eV. Of that relaxation, 0.08 eV is the correction for the cell's size, mostly for the ions' polarisation beyond it. The motion and its forces are only those within the cell. By the forces that set off that motion, the phonons' mean energy is 22 meV, and so the Huang–Rhys factor is 9.0. That makes the band 0.15 eV wide at half its height in the cold, and 0.24 eV at 300 K. The two states' parabolas cross 0.46 eV up, which is the classical barrier to capture without light. Any error in HSE06's gap passes into these energies. Stiff modes rule the phonons' mean energy, so the Huang–Rhys factor is a lower bound. This isn't the light of a transition within Cr's own d or f shells, which wasn't calculated. In our tests in GaN, this method's emission peaks were 0.15 to 0.9 eV too low.", "These numbers aren't settled, and are only for information. With the Fermi level at the valence-band top, the formation energy came out at 3.81 eV at a charge of +3.", "The level (+1/0) lies inside r²SCAN's own valence band, and would leave the gap if it moved with that edge to HSE06's. Only the nearest neighbours are listed, so longer bonds may be left out.", "The remaining notes are on the crystal's structure and ground state.", "The crystal lies 14 meV per atom above another structure of this formula, one built by analogy with a form of In₂S₃, in space group I4_1/amd.", "Another structure of this formula, a measured one (COD 2106380) in space group P6_1, lies 10 meV per atom below the crystal.", "At its size, the gap in r²SCAN+rVV10 is typically 20 to 40% too narrow, by our tests, and can be under half the real one."]}, "run_times": {"this_property": ["Our DFT code, r²SCAN single point, 2 runs (5 atoms): 4 s (64 k-points) and 12 s (243 k-points) on 4 vCPUs.", "Our DFT code, r²SCAN single point with band energies, 2 runs (5 atoms, 144 k-points): 8 s (bands at 8 k-points) and 21 s (bands at 163 k-points) on 4 vCPUs.", "Our DFT code, HSE06 single point with band energies (5 atoms, 135 k-points, bands at 1 k-point): 65 s on 16 vCPUs (Intel Xeon).", "Our DFT code, r²SCAN single point with band energies (5 atoms, 135 k-points, bands at 4 k-points): 9 s on 4 vCPUs (Intel Xeon).", "Our DFT code, r²SCAN DFPT Γ-point phonons, permittivity and Born charges with their ground state (5 atoms, 243 k-points, further k-points of its own for the field's response): 67 s on 16 vCPUs (Intel Xeon).", "pydefect, finite-size charge corrections, 43 runs: 2 to 4 s each on 4 vCPUs, summing to 1.7 min.", "Its runs, timed or not, include those on the perfect crystal, and any on an element, but not those behind its hull of competing phases."]}}